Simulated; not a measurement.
{"formula": "CaSiO3", "space_group": "P2_1/c", "property": "point defect", "of": {"defect": "O vacancy", "site": ["O", "4e", 0.2369, 0.6278, 0.0099]}, "method": {"name": "r²SCAN supercell at one k-point, searched from several starting structures in PBEsol, corrected for its size, and set against HSE06's band edges", "program": "VASP 6.6.1, with our DFT code for the band edges and the permittivity, and pydefect 0.10.1 for the correction", "known_error": "Seven anion vacancies' levels were 0.6 eV from measured ones on average; formation energies were 0.5 eV off for Schottky and Frenkel pairs, nearly all in halides, and a like calculation of neutral oxygen vacancies was 0.8 eV off."}, "notes": ["The remaining notes are on the crystal's structure and ground state.", "The gap in r²SCAN is typically 20 to 30% too narrow, by our tests."], "caution": "Some of these results are doubtful; see the notes after them.", "structure": {"cell": {"a": 7.075, "b": 7.32, "c": 15.417, "beta": 95.51}, "sites": [["Ca", "4e", 0.0289, 0.1246, 0.2527], ["Ca", "4e", 0.2601, 0.6266, 0.5998], ["Ca", "4e", 0.2632, 0.1218, 0.602], ["Si", "4e", 0.2306, 0.1584, 0.9075], ["Si", "4e", 0.2306, 0.5924, 0.9076], ["Si", "4e", 0.4434, 0.6238, 0.3015], ["O", "4e", 0.0346, 0.6392, 0.8494], ["O", "4e", 0.0358, 0.1124, 0.8479], ["O", "4e", 0.2337, 0.1223, 0.0092], ["O", "4e", 0.2369, 0.6278, 0.0099], ["O", "4e", 0.2725, 0.1242, 0.39], ["O", "4e", 0.2997, 0.6238, 0.2144], ["O", "4e", 0.3299, 0.1253, 0.201], ["O", "4e", 0.4063, 0.6967, 0.8644], ["O", "4e", 0.4076, 0.0556, 0.8642]], "relaxed_in": "r²SCAN", "starting_structure": "a measured one from the Crystallography Open Database"}, "values": {"host_band_gap_eV": 6.71, "stable_charges": [2, 0, -1], "transition_levels": [{"charges": "+2/0", "above_valence_band_eV": 3.44, "below_conduction_band_eV": 3.27}, {"charges": "0/-1", "above_valence_band_eV": 6.5, "below_conduction_band_eV": 0.21}], "formation_energy_with_fermi_level_at_valence_band_top_eV": {"+2": -5.58, "+1": -1.59, "0": 1.29, "-1": 7.79, "-2": 14.99}, "formation_energy_with_fermi_level_in_mid_gap_eV": 1.12, "growth_for_these_energies": {"favours_the_defect": "most", "chemical_potentials_from_elements_at_0_K_eV": {"O": -4.73}, "in_equilibrium_with": ["elemental Si", "solid Ca₈Si₅O₁₈ from the Materials Project"]}, "opposite_growth": {"chemical_potentials_from_elements_at_0_K_eV": {"O": -1.1}, "in_equilibrium_with": ["O₂ gas at 1000 K and 1 bar"], "adds_to_formation_energy_eV": 3.63}, "unpaired_electrons": {"+2": 0, "0": 0, "-1": 1}, "capture_of_a_carrier": {"charge_before": -1, "captures": "hole", "zero_phonon_line_eV": 6.5, "relaxation_energy_eV": 1.04, "mean_phonon_energy_meV": 69, "huang_rhys_factor": 15.0, "classical_barrier_to_nonradiative_capture_eV": 7.19, "emission_peak_if_radiative_eV": 5.46, "emission_width_at_300_K_eV": 0.68}}, "ground_state": {"method": "r²SCAN", "program": "our DFT code", "energy_above_hull_meV_per_atom": 0, "magnetic_order": "none"}, "notes_on_the_results": {"notes": ["Charges from +2 to −2 were calculated, in a supercell of 120 atoms whose images lie 10.2 Å apart. There, at one mean-value k-point, away from Γ, VASP relaxed twelve defect structures with PBEsol, and then, with r²SCAN, the best at each charge that the defect held. A relaxation stops, often at its first step in the second functional, once it is predicted to gain under 4 meV more in the first or 8 meV in the second, and that gain is counted. One that runs out of steps may have up to 50 meV left. The size correction (after Kumagai and Oba) uses a static permittivity of 6.8 to 7.3 by axis. Of three sites it is on the one that is lowest at a charge of +2, by 0.57 and 2.52 eV in PBEsol. Its other charges were started only there, and on another site its levels may differ. Of the nine sites that O has, only three were calculated.", "Aligned by the mean electrostatic potential, HSE06's valence-band top lies 0.81 eV below r²SCAN's, and its conduction-band bottom 0.30 eV above r²SCAN's, whose gap is 5.60 eV with the supercell's settings. Unless it is said below, a deep level stays put while those edges move, so its depth changes by that edge's shift.", "The level (+2/0) takes more than one electron at once (negative U), and there the charge +1 lies 0.56 eV higher.", "At a charge of +2, one Si atom nearby moves 1.3 Å away from the site, and then has 4 O at 1.60 to 1.73 Å. At a charge of 0, its nearest Si (at first 1.60 Å away) moves about 0.2 Å inwards. At a charge of −1, with one unpaired electron and 41% of the atoms' spin on two Ca, its nearest Si (at first 1.60 Å away) moves about 0.25 Å inwards.", "At a charge of −1 the defect can capture a hole from the valence-band top, which frees 6.50 eV. The atoms then move, by 2.3 amu^½ Å in mass-weighted distance, and give 1.04 eV to phonons, so the emission peaks at 5.46 eV. Of that relaxation, 0.35 eV is the correction for the cell's size, mostly for the ions' polarisation beyond it. The motion and its forces are only those within the cell. By the forces that set off that motion, the phonons' mean energy is 69 meV, and so the Huang–Rhys factor is 15. That makes the band 0.63 eV wide at half its height in the cold, and 0.68 eV at 300 K. The two states' parabolas cross 7.2 eV up, which is the classical barrier to capture without light. Any error in HSE06's gap passes into these energies. Stiff modes rule the phonons' mean energy, so the Huang–Rhys factor is a lower bound. The hole is taken from its band's edge, though by this method it first traps itself in this crystal, by 1.19 eV, which would lower the zero-phonon line by as much. In our tests in GaN, this method's emission peaks were 0.15 to 0.9 eV too low.", "O₂ is taken as no richer than at 1000 K and 1 bar, and all else is at 0 K. With the Fermi level less than 2.79 eV above the valence-band top its energy is below zero, so it would form until it had pushed the Fermi level back.", "At a charge of −2, where it isn't stable, the last carriers may be the band's own, which only so small a cell holds near the defect. The level (0/−1) lies inside r²SCAN's own conduction band, and would leave the gap if it moved with that edge to HSE06's. Only the nearest neighbours are listed, so longer bonds may be left out. HSE06 often makes so wide a gap too narrow, by a few tenths of an eV or, in the widest, by over 2 eV, so levels may lie further from one edge or both than is given, and one just inside the true gap may be missed. The edges' error also passes into the formation energies of charged states, and of those with a shallow or localised carrier."]}, "run_times": {"this_property": ["Our DFT code, r²SCAN single point (60 atoms, 18 k-points): 12 s on 16 vCPUs (AMD EPYC).", "Our DFT code, HSE06 single point with band energies (60 atoms, 8 k-points, bands at 1 k-point): 2.9 min on 32 vCPUs (AMD EPYC).", "Our DFT code, r²SCAN single point with band energies (60 atoms, 24 k-points, bands at 4 k-points): 21 s on 16 vCPUs (AMD EPYC).", "Our DFT code, r²SCAN DFPT Γ-point phonons, permittivity and Born charges with their ground state (60 atoms, 18 k-points, further k-points of its own for the field's response): 5.3 min on 16 vCPUs (AMD EPYC).", "pydefect, finite-size charge corrections, 15 runs: 3 to 4 s each on 4 vCPUs (AMD EPYC), summing to 46 s.", "Its runs, timed or not, include those on the perfect crystal, and any on an element, but not those behind its hull of competing phases."]}}